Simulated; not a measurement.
{"molecule": "HfCp2Me", "what": "How bis(cyclopentadienyl)(methyl)hafnium ionises, takes up an electron and breaks into ions, in the gas", "formula": "C11H13Hf", "ligands": {"Cp": "cyclopentadienyl", "Me": "methyl"}, "about": "Each species is calculated as one molecule in vacuum, in its lowest form found. Molecules are chosen to fill series, and some have never been made.", "series": ["The ions of MCp2Me, in the gas", "The ions of HfMeX2, in the gas", "The ions of HfCp2X, in the gas", "The ions of HfCpₙMe, in the gas", "The ions of HfCp₃₋ₙMeₙ, in the gas", "The ions of HfCp2Meₙ, in the gas", "Ions by the loss of Cp from MCp2Me, in the gas", "Ions by the loss of X from HfMeX2, in the gas", "Ions by the loss of Cp from HfCp2X, in the gas", "Ions by the loss of Cp from HfCp2Meₙ, in the gas", "Ions by the loss of Me from MCp2Me, in the gas", "Ions by the loss of Me from HfMeX2, in the gas", "Ions by the loss of X from HfCp2X, in the gas", "Ions by the loss of Me from HfCpₙMe, in the gas", "Ions by the loss of Me from HfCp₃₋ₙMeₙ, in the gas"], "method": {"program": "PySCF 2.15.1, with density fitting. Our own code converges most of its orbitals, by direct minimisation, moves the atoms, and does some of its sums in a faster order.", "structures": "Relaxed in ωB97X-D3(BJ) and def2-TZVP (def2-SVP on C and H past 12 atoms), with core potentials beyond Kr, and with diffuse s and p functions for an anion. Differences of its forces gave the harmonic vibrations. Hirshfeld's charges and spins rest on spherical, spin-restricted Hartree–Fock atoms in their ground configurations, with fractional fillings.", "search": "A neutral's shapes, conformers and spins were searched with the learned potential OrbMol-v2, and then with DFT. Each ion was relaxed in its likely spins, first in def2-SVP, from the neutral's structure, from forms that the potential proposed and, with up to 8 atoms, from stretched and bent ones. It's the lowest form that any start reached, even if its bonds changed. Other isomers weren't searched for, and may lie lower.", "energies": "Differences of single points on those structures, with all electrons and scalar relativity (X2C), in x2c-TZVPPall with diffuse s, p and d functions (on H, x2c-TZVPall with a diffuse s). Each electronic state is the lowest found in ωB97X-D3(BJ), and the other methods start from it. Open shells are unrestricted, and so is a singlet where that was found to lower it. The main method is ωB97M-V, whose VV10 term is added after convergence, and B2GP-PLYP is a double hybrid. Each species has the spin that is lowest in ωB97M-V, unless all three other functionals put another lower. PBE0, and r²SCAN more so, tend to spread a hole or an extra electron too widely, which makes such ions too stable. An anion counts only if it holds its electron, in ωB97M-V and at its own structure, since the energy of one that doesn't depends on the basis.", "shared_terms": "Every method's value includes the same spin–orbit shift, from two-component X2C with Boettger's screening, in a split-valence basis, with 30% exact and 70% non-collinear Slater exchange, whose spin part is scaled where a transition metal's spin would otherwise change. In tests that scaling itself lowered a state by up to 0.14 eV (2% of an ionisation energy), and which states had it isn't recorded. The shift can also miss much of a degenerate level's lowering, which matters most in small radicals of heavy metals. Adiabatic values and thresholds are for 0 K, with the same unscaled zero-point energies. Vertical ones have none. An affinity is positive where the anion lies below the neutral.", "neutrals_whose_search_was_refined_in_PBE0-D3(BJ)_in_dft": ["HfCp2Me", "Cp", "CH3"]}, "checks_against_measurements": ["On 24 measured vertical ionisation energies of transition metals' compounds (d⁰ and d¹⁰ halides and oxides, metallocenes and two carbonyls), ωB97M-V is off by a mean of 0.22 eV (2.3%), which passes the limit of 5% that was set beforehand, as do its trends. It had no case like this one, so this counts as unchecked.", "On 23 measured adiabatic ionisation energies of transition metals' compounds (small oxides, carbonyls, Cp compounds and three monofluorides), ωB97M-V is off by a mean of 0.22 eV (2.9%), which passes the limit of 5% that was set beforehand, as do its trends. It had no case like this one, so this counts as unchecked.", "On 36 measured adiabatic electron affinities of transition metals' compounds (mostly oxides and carbonyls, with only two halides), ωB97M-V is off by a mean of 0.20 eV (9.8%), which passes the limit of 12% that was set beforehand, as do its trends. It had no case like this one, so this counts as unchecked.", "On 14 measured vertical detachment energies (two thirds of them of metal halides' closed-shell anions), ωB97M-V is off by a mean of 0.13 eV (2.7%), but that is too few to judge. It gave no value for 1 more. Its mean signed error is -2.0%, and its largest is 0.22 eV. Its differences between related molecules are 17% off, and 5 of the 5 that are clearly not zero have the right sign. The other methods' mean errors are PBE0-D3(BJ) 11.1% on 14, r²SCAN-D4 15.0% on 14, B2GP-PLYP-D3(BJ) 5.4% on 14, CCSD(T) 1.2% on 14.", "On 16 measured thresholds of dissociative ionisation (of halomethanes, three hydrides and three carbonyls), ωB97M-V is off by a mean of 0.25 eV (2.1%), which passes the limit of 3% that was set beforehand, as do its trends. It had no case like this one, so this counts as unchecked.", "Vertical affinities and the other thresholds have no check of their own."], "check_of_the_search": "120 of these molecules, of up to 25 atoms, were drawn at random and calculated again from other starts, with twice the search. Of 63 main-group ones, 59 kept their ionisation energies and adiabatic affinity within 0.05 eV (about 0.5% of an ionisation energy), and in 1 a value changed by over 0.2 eV or only one search found the ion. Of 57 with a transition metal, 54 kept their ionisation energies and adiabatic affinity within 0.05 eV (about 0.5% of an ionisation energy), and in none a value changed by over 0.2 eV or only one search found the ion.", "check_in_a_second_code": "Psi4 1.11 repeated ωB97M-V's single points for 56 small molecules drawn at random, from its own first guess and with no search for the electronic state. Of 99 adiabatic ionisation energies and affinities, 88 agree within 0.02 eV (about 0.2% of an ionisation energy, or 1% of an affinity), and 9 differ by over 0.1 eV. In 8 of those Psi4's total energies are the higher, as they would be if it stopped in a higher state. The median difference is 0.3 meV. ", "doubts": ["Some of these results are doubtful; see the notes after them."], "ionisation": {"vertical_ionisation_energy": {"eV": {"ωB97M-V": 5.59, "PBE0-D3(BJ)": 5.63, "r²SCAN-D4": 5.74, "B2GP-PLYP-D3(BJ)": 5.58}, "agreement": "They agree on its sign, and span 0.16 eV (3% of ωB97M-V's).", "of_which_eV": {"spin–orbit": 0.01}}, "adiabatic_ionisation_energy": {"eV": {"ωB97M-V": 5.55, "PBE0-D3(BJ)": 5.59, "r²SCAN-D4": 5.69, "B2GP-PLYP-D3(BJ)": 5.56}, "agreement": "They agree on its sign, and span 0.14 eV (3% of ωB97M-V's).", "of_which_eV": {"zero-point": 0.04, "spin–orbit": 0.0}}, "the_ion's_relaxation_from_the_neutral's_structure_in_ωB97M-V_eV": -0.06, "the_orbital_that_is_emptied_in_ωB97M-V": {"percent_on": {"Hf 5d": 69, "Hf 6s": 14, "C 2p": 12, "beyond the free atoms' filled and partly filled shells": 4}, "rms_radius_Å": 1.8, "without_that_electron_it_is_a": "singlet"}}, "attachment": {"adiabatic_electron_affinity": {"eV": {"ωB97M-V": 0.09, "PBE0-D3(BJ)": 0.12, "r²SCAN-D4": 0.16, "B2GP-PLYP-D3(BJ)": 0.22}, "agreement": "They agree on its sign, and span 0.13 eV (144% of ωB97M-V's).", "of_which_eV": {"zero-point": 0.12, "spin–orbit": 0.02}}, "anion's_vertical_detachment_energy": {"eV": {"ωB97M-V": 0.16, "PBE0-D3(BJ)": 0.17, "r²SCAN-D4": 0.2, "B2GP-PLYP-D3(BJ)": 0.28}, "agreement": "They agree on its sign, and span 0.12 eV (75% of ωB97M-V's).", "of_which_eV": {"spin–orbit": 0.01}}, "the_extra_electron's_orbital_in_the_relaxed_anion_in_ωB97M-V": {"percent_on": {"Hf 5d": 57, "C 2p": 27, "Hf 6s": 12}, "rms_radius_Å": 2.2, "without_that_electron_it_is_a": "doublet"}, "notes": ["At the neutral's structure, HfCp2Me⁻ isn't bound in these calculations, so no vertical affinity is given."]}, "breaking": {"a_threshold_is": "The least energy that an electron has to bring, for two parts at rest in their lowest forms. An ion can appear later than that, since no barrier or rate of breaking is calculated, and attachment happens only at the molecule's resonances, which aren't calculated either. A negative threshold means that the step gives out energy. To break a bond into neutrals or an ion pair, an electron usually has to excite the molecule first, which can take several eV more than the energy given. Only the breaks that are listed were calculated, and another, such as one within a ligand or the loss of H2 or HX, may need less.", "breaks": [{"parts": [{"species": "HfCpMe", "name": "(cyclopentadienyl)(methyl)hafnium", "spins": {"HfCpMe": "singlet", "HfCpMe⁺": "doublet", "HfCpMe⁻": "doublet"}, "in_ωB97M-V_eV": {"adiabatic ionisation energy": 6.09, "adiabatic electron affinity": 0.34}}, {"species": "Cp", "name": "cyclopentadienyl radical", "spins": {"Cp": "doublet", "Cp⁺": "triplet", "Cp⁻": "singlet"}, "in_ωB97M-V_eV": {"adiabatic ionisation energy": 8.32, "adiabatic electron affinity": 1.78}}], "thresholds": [{"bond dissociation energy at 0 K": "HfCp2Me → HfCpMe + Cp", "eV": {"ωB97M-V": 4.67, "PBE0-D3(BJ)": 4.68, "r²SCAN-D4": 4.64, "B2GP-PLYP-D3(BJ)": 4.9}, "agreement": "They agree on its sign, and span 0.26 eV (6% of ωB97M-V's).", "of_which_eV": {"zero-point": -0.23, "spin–orbit": -0.03}}, {"dissociative ionisation": "e⁻ + HfCp2Me → HfCpMe⁺ + Cp + 2 e⁻", "eV": {"ωB97M-V": 10.77, "PBE0-D3(BJ)": 10.59, "r²SCAN-D4": 10.56, "B2GP-PLYP-D3(BJ)": 10.87}, "agreement": "They agree on its sign, and span 0.31 eV (3% of ωB97M-V's).", "of_which_eV": {"zero-point": -0.17, "spin–orbit": 0.01}, "dissociation_energy_of_HfCp2Me⁺_into_these_in_ωB97M-V_eV": 5.21}, {"dissociative ionisation": "e⁻ + HfCp2Me → HfCpMe + Cp⁺ + 2 e⁻", "eV": {"ωB97M-V": 12.99, "PBE0-D3(BJ)": 12.92, "r²SCAN-D4": 12.84, "B2GP-PLYP-D3(BJ)": 13.09}, "agreement": "They agree on its sign, and span 0.25 eV (2% of ωB97M-V's).", "of_which_eV": {"zero-point": -0.15, "spin–orbit": -0.03}, "dissociation_energy_of_HfCp2Me⁺_into_these_in_ωB97M-V_eV": 7.44}, {"dissociative attachment": "e⁻ + HfCp2Me → HfCpMe⁻ + Cp", "eV": {"ωB97M-V": 4.33, "PBE0-D3(BJ)": 4.27, "r²SCAN-D4": 4.18, "B2GP-PLYP-D3(BJ)": 4.48}, "agreement": "They agree on its sign, and span 0.30 eV (7% of ωB97M-V's).", "of_which_eV": {"zero-point": -0.29, "spin–orbit": -0.02}, "dissociation_energy_of_HfCp2Me⁻_into_these_in_ωB97M-V_eV": 4.42}, {"dissociative attachment": "e⁻ + HfCp2Me → HfCpMe + Cp⁻", "eV": {"ωB97M-V": 2.89, "PBE0-D3(BJ)": 2.94, "r²SCAN-D4": 2.96, "B2GP-PLYP-D3(BJ)": 3.06}, "agreement": "They agree on its sign, and span 0.17 eV (6% of ωB97M-V's).", "of_which_eV": {"zero-point": -0.23, "spin–orbit": -0.03}, "dissociation_energy_of_HfCp2Me⁻_into_these_in_ωB97M-V_eV": 2.98}, {"ion pair": "e⁻ + HfCp2Me → HfCpMe⁺ + Cp⁻ + e⁻", "eV": {"ωB97M-V": 8.99, "PBE0-D3(BJ)": 8.85, "r²SCAN-D4": 8.87, "B2GP-PLYP-D3(BJ)": 9.04}, "agreement": "They agree on its sign, and span 0.19 eV (2% of ωB97M-V's).", "of_which_eV": {"zero-point": -0.17, "spin–orbit": 0.01}}]}, {"parts": [{"species": "HfCp2", "name": "bis(cyclopentadienyl)hafnium", "spins": {"HfCp2": "triplet", "HfCp2⁺": "doublet", "HfCp2⁻": "quartet"}, "in_ωB97M-V_eV": {"adiabatic ionisation energy": 5.23, "adiabatic electron affinity": 0.09}}, {"species": "CH3", "name": "methyl radical", "spins": {"CH3": "doublet", "CH3⁺": "singlet", "CH3⁻": "singlet"}, "in_ωB97M-V_eV": {"adiabatic ionisation energy": 9.74, "adiabatic electron affinity": 0.05}}], "thresholds": [{"bond dissociation energy at 0 K": "HfCp2Me → HfCp2 + CH3", "eV": {"ωB97M-V": 3.3, "PBE0-D3(BJ)": 3.1, "r²SCAN-D4": 2.99, "B2GP-PLYP-D3(BJ)": 3.21}, "agreement": "They agree on its sign, and span 0.31 eV (9% of ωB97M-V's).", "of_which_eV": {"zero-point": -0.16, "spin–orbit": -0.04}}, {"dissociative ionisation": "e⁻ + HfCp2Me → HfCp2⁺ + CH3 + 2 e⁻", "eV": {"ωB97M-V": 8.53, "PBE0-D3(BJ)": 8.41, "r²SCAN-D4": 8.39, "B2GP-PLYP-D3(BJ)": 8.5}, "agreement": "They agree on its sign, and span 0.14 eV (2% of ωB97M-V's).", "of_which_eV": {"zero-point": -0.12, "spin–orbit": -0.03}, "dissociation_energy_of_HfCp2Me⁺_into_these_in_ωB97M-V_eV": 2.97}, {"dissociative ionisation": "e⁻ + HfCp2Me → HfCp2 + CH3⁺ + 2 e⁻", "eV": {"ωB97M-V": 13.04, "PBE0-D3(BJ)": 13.09, "r²SCAN-D4": 13.15, "B2GP-PLYP-D3(BJ)": 12.99}, "agreement": "They agree on its sign, and span 0.16 eV (1% of ωB97M-V's).", "of_which_eV": {"zero-point": -0.12, "spin–orbit": -0.04}, "dissociation_energy_of_HfCp2Me⁺_into_these_in_ωB97M-V_eV": 7.48}, {"dissociative attachment": "e⁻ + HfCp2Me → HfCp2⁻ + CH3", "eV": {"ωB97M-V": 3.21, "PBE0-D3(BJ)": 2.8, "r²SCAN-D4": 2.62, "B2GP-PLYP-D3(BJ)": 3.02}, "agreement": "They agree on its sign, and span 0.59 eV (18% of ωB97M-V's).", "of_which_eV": {"zero-point": -0.23, "spin–orbit": 0.0}, "dissociation_energy_of_HfCp2Me⁻_into_these_in_ωB97M-V_eV": 3.3}, {"dissociative attachment": "e⁻ + HfCp2Me → HfCp2 + CH3⁻", "eV": {"ωB97M-V": 3.25, "PBE0-D3(BJ)": 3.17, "r²SCAN-D4": 3.12, "B2GP-PLYP-D3(BJ)": 3.26}, "agreement": "They agree on its sign, and span 0.14 eV (4% of ωB97M-V's).", "of_which_eV": {"zero-point": -0.19, "spin–orbit": -0.04}, "dissociation_energy_of_HfCp2Me⁻_into_these_in_ωB97M-V_eV": 3.34}, {"ion pair": "e⁻ + HfCp2Me → HfCp2⁺ + CH3⁻ + e⁻", "eV": {"ωB97M-V": 8.48, "PBE0-D3(BJ)": 8.48, "r²SCAN-D4": 8.52, "B2GP-PLYP-D3(BJ)": 8.55}, "agreement": "They agree on its sign, and span 0.07 eV (1% of ωB97M-V's).", "of_which_eV": {"zero-point": -0.15, "spin–orbit": -0.03}}]}], "notes": ["In ωB97M-V the lowest dissociative ionisation here is e⁻ + HfCp2Me → HfCp2⁺ + CH3 + 2 e⁻, at 8.53 eV. It's the lowest in the other methods too.", "In ωB97M-V the lowest dissociative attachment here is e⁻ + HfCp2Me → HfCpMe + Cp⁻, at 2.89 eV. Another is lower in PBE0-D3(BJ), r²SCAN-D4 and B2GP-PLYP-D3(BJ)."]}, "structures": [{"species": "HfCp2Me", "spin": "doublet", "⟨S²⟩_in_ωB97M-V": 0.75, "in_ωB97X-D3(BJ)": {"parts": [{"part": "Hf", "count": 1, "Hirshfeld_charge_e": 0.42, "Hirshfeld_spin": 0.73}, {"part": "Cp", "count": 1, "distances_Å": {"Hf–C": [2.457, 2.462, 2.497, 2.499, 2.516]}, "Hirshfeld_charge_e": -0.07, "Hirshfeld_spin": 0.13}, {"part": "Cp", "count": 1, "distances_Å": {"Hf–C": [2.461, 2.472, 2.475, 2.511, 2.512]}, "Hirshfeld_charge_e": -0.08, "Hirshfeld_spin": 0.13}, {"part": "Me", "count": 1, "distances_Å": {"Hf–C": 2.267}, "Hirshfeld_charge_e": -0.27, "Hirshfeld_spin": 0.02}], "angles_degrees": {"C–Hf–Cp": [111], "Cp–Hf–Cp": [138]}, "zero_point_energy_eV": 5.55, "atoms_Å": "Hf 0.000 0.000 0.000; C 1.885 1.636 -0.119; C 1.778 1.187 1.223; C 0.532 1.642 1.748; C -0.112 2.388 0.722; C 0.715 2.374 -0.428; H 2.717 1.443 -0.796; H 2.513 0.583 1.753; H 0.173 1.508 2.768; H -1.085 2.873 0.805; H 0.490 2.842 -1.387; C -1.475 -0.162 -1.978; C -2.186 0.562 -0.979; C -2.453 -0.316 0.109; C -1.928 -1.591 -0.237; C -1.334 -1.498 -1.513; H -1.151 0.220 -2.946; H -2.478 1.610 -1.040; H -3.006 -0.072 1.015; H -1.944 -2.480 0.395; H -0.818 -2.304 -2.035; C 1.323 -1.794 0.414; H 1.312 -1.935 1.515; H 1.014 -2.755 -0.029; H 2.381 -1.626 0.143"}}, {"species": "HfCp2Me⁺", "spin": "singlet", "spins_relaxed": ["singlet", "triplet"], "starts_relaxed": {"by the learned potential": 52, "by DFT": 4}, "in_ωB97X-D3(BJ)": {"parts": [{"part": "Hf", "count": 1, "Hirshfeld_charge_e": 0.74}, {"part": "Cp", "count": 2, "distances_Å": {"Hf–C": [2.456, 2.457, 2.462, 2.467, 2.468]}, "Hirshfeld_charge_e": 0.21}, {"part": "Me", "count": 1, "distances_Å": {"Hf–C": 2.209}, "Hirshfeld_charge_e": -0.16}], "angles_degrees": {"C–Hf–Cp": [111], "Cp–Hf–Cp": [138]}, "zero_point_energy_eV": 5.586, "atoms_Å": "Hf 0.000 0.000 0.000; C 1.853 1.617 -0.103; C 1.795 1.158 1.236; C 0.556 1.588 1.790; C -0.138 2.330 0.798; C 0.656 2.337 -0.380; H 2.676 1.446 -0.800; H 2.563 0.581 1.750; H 0.216 1.410 2.812; H -1.107 2.815 0.923; H 0.410 2.840 -1.317; C -1.481 -0.188 -1.948; C -2.196 0.567 -0.982; C -2.435 -0.269 0.140; C -1.901 -1.559 -0.153; C -1.316 -1.510 -1.440; H -1.160 0.167 -2.930; H -2.498 1.610 -1.082; H -2.977 0.013 1.045; H -1.932 -2.432 0.501; H -0.822 -2.338 -1.949; C 1.283 -1.753 0.406; H 1.030 -1.935 1.478; H 1.043 -2.690 -0.119; H 2.374 -1.614 0.385"}}, {"species": "HfCp2Me⁻", "spin": "singlet", "spins_relaxed": ["singlet", "triplet"], "electronic_energies_of_other_low_spins_over_this_one_eV": {"triplet": {"ωB97M-V": 0.21, "PBE0-D3(BJ)": 0.08, "r²SCAN-D4": 0.08, "B2GP-PLYP-D3(BJ)": 0.28}}, "starts_relaxed": {"by the learned potential": 52, "by DFT": 4}, "in_ωB97X-D3(BJ)": {"parts": [{"part": "Hf", "count": 1, "Hirshfeld_charge_e": 0.3}, {"part": "Cp", "count": 2, "distances_Å": {"Hf–C": [2.389, 2.415, 2.452, 2.528, 2.55]}, "Hirshfeld_charge_e": -0.47}, {"part": "Me", "count": 1, "distances_Å": {"Hf–C": 2.328}, "Hirshfeld_charge_e": -0.36}], "angles_degrees": {"C–Hf–Cp": [110], "Cp–Hf–Cp": [140]}, "zero_point_energy_eV": 5.435, "atoms_Å": "Hf 0.000 0.000 0.000; C 1.066 2.163 -0.444; C 2.138 1.387 0.086; C 1.836 1.022 1.406; C 0.554 1.552 1.765; C 0.102 2.306 0.618; H 1.058 2.668 -1.409; H 3.003 1.040 -0.482; H 2.434 0.348 2.023; H 0.122 1.564 2.765; H -0.796 2.920 0.577; C -1.820 0.130 -1.637; C -2.273 0.639 -0.367; C -2.300 -0.443 0.590; C -1.936 -1.621 -0.140; C -1.649 -1.275 -1.469; H -1.768 0.673 -2.579; H -2.586 1.664 -0.172; H -2.718 -0.416 1.595; H -1.796 -2.614 0.294; H -1.251 -1.954 -2.225; C 1.361 -1.886 -0.089; H 1.244 -2.307 0.936; H 1.053 -2.679 -0.794; H 2.442 -1.701 -0.232"}}], "notes_on_the_results": {"doubts": ["In ωB97M-V, HfCpMe is a mixture of spins (⟨S²⟩ is 0.41, against 0.00 for a pure singlet), and no energy is corrected for that.", "In the reference determinant of B2GP-PLYP-D3(BJ), HfCpMe⁻ is a mixture of spins (⟨S²⟩ is 0.98, against 0.75 for a pure doublet), which makes B2GP-PLYP-D3(BJ) less sure.", "The singlet of HfCp2 lies too close to its triplet to be sure of its spin.", "HfCp2Me⁻ holds its electron so weakly that more diffuse functions might bind it markedly more."]}, "run_times": ["ωB97X-D3(BJ) relaxations of a neutral species, with its vibrations, and its single points in four functionals and with spin–orbit coupling, and its ions at that structure, its Hartree–Fock orbitals and its dipole in small fields, in PySCF, 2 runs (21 to 25 atoms): 2,236 to 3,549 s each on 16 vCPUs (AMD EPYC, Intel Xeon).", "search over the ions' shapes, conformers and spins, with the learned potential OrbMol-v2, 5 runs (4 to 25 atoms): 24 to 558 s each on 4 vCPUs (AMD EPYC).", "ωB97X-D3(BJ) relaxations of a cation, with its vibrations, and its single points in four functionals and with spin–orbit coupling, in PySCF, 2 runs (21 to 25 atoms): 1,774 to 1,810 s each on 16 vCPUs (AMD EPYC).", "ωB97X-D3(BJ) relaxations of an anion, with its vibrations, and its single points in four functionals and with spin–orbit coupling, in PySCF, 2 runs (21 to 25 atoms): 1,875 to 3,196 s each on 16 vCPUs (AMD EPYC).", "search over shapes, conformers and spins, with the learned potential OrbMol-v2, 2 runs (15 to 21 atoms): 79 to 231 s each on 4 vCPUs (AMD EPYC).", "ωB97X-D3(BJ) relaxations of a neutral species, with its vibrations, and its single points in four functionals and with spin–orbit coupling, and its ions at that structure, its Hartree–Fock orbitals and its dipole in small fields, in PySCF (15 atoms): 1,551 s on 8 vCPUs (AMD EPYC).", "ωB97X-D3(BJ) relaxations of a cation, with its vibrations, and its single points in four functionals and with spin–orbit coupling, in PySCF (15 atoms): 888 s on 8 vCPUs (AMD EPYC).", "ωB97X-D3(BJ) relaxations of an anion, with its vibrations, and its single points in four functionals and with spin–orbit coupling, in PySCF (15 atoms): 2,375 s on 8 vCPUs (AMD EPYC).", "ωB97X-D3(BJ) relaxations of a neutral species, with its vibrations, and its single points in four functionals and with spin–orbit coupling, and its ions at that structure, its Hartree–Fock orbitals and its dipole in small fields, in PySCF, 2 runs (4 to 10 atoms): 35 to 519 s each on 4 vCPUs (AMD EPYC).", "ωB97X-D3(BJ) relaxations of a cation, with its vibrations, and its single points in four functionals and with spin–orbit coupling, in PySCF, 2 runs (4 to 10 atoms): 17 to 537 s each on 4 vCPUs (AMD EPYC).", "ωB97X-D3(BJ) relaxations of an anion, with its vibrations, and its single points in four functionals and with spin–orbit coupling, in PySCF, 2 runs (4 to 10 atoms): 29 to 441 s each on 4 vCPUs (AMD EPYC)."]}